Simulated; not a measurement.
{"formula": "Cs2Er2PaS6", "space_group": "C2/m", "property": "band gap", "method": {"name": "HSE06, without phonons or spin–orbit coupling", "program": "our DFT code", "known_error": "We have no test on such magnets, and in our tests on four magnetic dioxides of actinides HSE06 missed the measured gap by 0.3 eV on average."}, "notes": ["Real 4f levels can lie within the gap, and absorb light below it.", "HSE06 with spin–orbit coupling isn't set up here for magnets.", "Spin–orbit coupling, which is left out, splits a partly filled f shell, and may change this gap markedly.", "Coordinates of k are in the reciprocal axes of the conventional cell.", "The remaining notes are on the crystal's structure and ground state.", "Few compounds of Pa have been made, so a missing competing phase is likelier than usual.", "Er is calculated as trivalent, with its 4f electrons held in the core, so their moment and levels are left out. Its PAW file is pslibrary's, regenerated with an added f projector that was set by agreement with VASP.", "A partly filled 5f shell has several states in r²SCAN, and a calculation can end in one that is up to 0.1 eV per atom above the lowest, with another gap and another ranking of the magnetic orders.", "r²SCAN puts the filled 5f levels of protactinium too high and the empty ones too low, so the real gap may be much wider than r²SCAN's.", "The ground state's values with spin–orbit coupling are our DFT code's without it, plus the changes that VASP finds in r²SCAN, since our DFT code can't add it with our PAW files that hold 4f electrons in the core.", "r²SCAN+rVV10 can choose the wrong magnetic order, or give one to a crystal that really has none."], "caution": "The crystal's structure or ground state is in some doubt; see the notes after the results.", "structure": {"cell": {"a": 6.917, "b": 12.003, "c": 8.497, "beta": 105.92}, "sites": [["Cs", "4g", 0, 0.1675, 0], ["Er", "4h", 0, 0.3336, 0.5], ["Pa", "2c", 0, 0, 0.5], ["S", "4i", 0.2748, 0, 0.3213], ["S", "8j", 0.227, 0.1677, 0.6784]], "relaxed_in": "r²SCAN+rVV10", "starting_structure": "a calculated one from the Alexandria database"}, "values": {"band_gap_eV": 1.96, "gap_type": "direct", "valence_top_at": "zone-boundary point k = (0.5, 0.5, −0.5)", "conduction_bottom_at": "zone-boundary point k = (0.5, 0.5, −0.5)", "least_direct_gap_eV": 1.96, "band_gap_with_spin_orbit_eV": null}, "ground_state": {"method": "r²SCAN+rVV10", "program": "our DFT code", "energy_above_hull_meV_per_atom": 0, "band_gap_eV": 0.65, "band_gap_with_spin_orbit_eV": 0.56, "magnetic_order_without_4f_moments": "ferromagnetic", "kind_of_order_is_decided_in_this_method": false}, "notes_on_the_results": {"notes": ["Both edges belong to the majority spin.", "The valence bands are as high at the zone-boundary point k = (0, 1, 0), to within 0.01 eV.", "The remaining notes are on the crystal's structure and ground state.", "The ground state's moments on protactinium are the spins alone, without the orbital moments that spin–orbit coupling brings. The real moments on protactinium, and their order, may be quite different, or they may vanish.", "The magnetic order is undecided, since the lowest states are too close to rank with confidence."]}, "run_times": {"this_property": ["Our DFT code, HSE06 single point with band energies, 2 runs (11 atoms, 3×3×3 k-mesh, bands at 5 k-points, spin-polarised): 4.5 to 5.0 min each on 16 vCPUs (Intel Xeon).", "Our DFT code, PBEsol+U single point, 3 runs (11 atoms, 12 k-points, spin-polarised): 19 s to 1.8 min each on 4 vCPUs (Intel Xeon), summing to 3.1 min.", "Our DFT code, PBEsol+U search for the lowest filling of the orbitals (11 atoms, 12 k-points, spin-polarised, light settings): 2.2 min on 4 vCPUs (Intel Xeon).", "Together these used 2.9 vCPU-hours."]}}